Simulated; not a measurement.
{"material": "InSe on MoO₃", "family": "stacked monolayers of unlike semiconductors", "design": {"first": "MoO3", "second": "InSe"}, "what": "The band offsets of one monolayer on another. The barrier for an electron is the second sheet's conduction edge less the first's, and for a hole the first's valence edge less the second's. Where a sheet's two faces are of different elements, the one named last faces the other sheet. A polar sheet's free structure may be given either way up. No sheet's stability was tested. Structures are Cartesian, in Å.", "method": "The programs are VASP 6.6.1 (our patched build r9) and our DFT code, both without spin polarisation. Each free sheet is relaxed in r²SCAN+rVV10 in VASP, within its structure type, after a rough relaxation in PBEsol. Its band edges against the vacuum are from HSE06 in VASP, plus a shift by spin–orbit coupling. Its r²SCAN edges, which are given for comparison, are also VASP's, without the coupling. For MoO₃, the spin–orbit shift is from r²SCAN in VASP. For InSe, the spin–orbit shift is from r²SCAN in VASP. A slightly strained common cell gives the spacing, the binding and the dipole that joining makes, which is added to the offsets. The stack is relaxed in r²SCAN+rVV10 in VASP, with no dipole correction, and then in our DFT code, with a dipole correction, to forces of 0.03 eV/Å. Its binding and dipole are from single points in r²SCAN+rVV10 in our DFT code, with a dipole correction and without spin–orbit coupling. The common cell stands for a twisted or incommensurate stack, on which the spacing and binding depend. The sheets' mixing of states and screening of each other are left out, as are excitons, and an alloy is one ordered cell. The check against measurements used only VASP, with spin–orbit shifts from r²SCAN, so the steps in our DFT code are untested against measurement.", "check_against_measurements": {"summary": "No barrier for electrons was scored against a measurement in this family. Five between dichalcogenides of Mo, W or Pt were missed by 0.07 eV on average (Baranowski 2017, Li 2021, Catanzaro 2023, Zhao 2024, Zhang 2025). The one that was found for another sheet, from MoS₂ into BN, is converted from two measurements for holes that disagree (Xing 2020, Huberich 2026), and the calculation is 1.3 eV under their mean. The barrier for holes failed its check, mostly through doubtful measurements that it missed by up to 2.8 eV, as from WSe₂ into SnS₂ (Zribi 2019). It was 0.4 to 0.5 eV too small into BN from three dichalcogenides (Ulstrup 2019, Sushko 2020, Magorrian 2022), and 0.4 too large from MoSe₂ into PbI₂ (Xiao 2020). From WS₂ into GaS it is 0.97 eV, against 0.58 for stoichiometric GaS and 0.92 for a sulphur-poor film (Lu 2021). The least change below is a guess from those misses. No binding energy was checked.", "properties": {"barrier for electrons": {"bar": "unchecked", "least_change_taken_as_resolved": "0.6 eV"}}, "failed": {"barrier for holes": "an error in a change of 1.12 eV, against a bar of 0.35 and 1.07 for predicting no change, mostly through three doubtful measurements among nine"}}, "caution": "Some of these results are doubtful; see the notes after them.", "first": {"name": "MoO3", "formula": "MoO3", "structure_type": "a double layer of distorted octahedra, as in α-MoO₃", "edges_against_the_facing_vacuum_eV": {"r2SCAN": {"valence": -8.872, "conduction": -6.752}, "HSE06": {"valence": -9.577, "conduction": -6.537}, "HSE06_with_spin_orbit_shift": {"valence": -9.576, "conduction": -6.539}}, "edges_in_this_cell's_zone": ["1.18 Å⁻¹ from Γ", "Γ"], "gap_eV": 3.037, "least_direct_gap_eV": 4.009, "vacuum_rise_from_far_to_facing_side_eV": 0.0, "before_relaxing": {"symbols": ["Mo", "O", "Mo", "O", "O", "O", "O", "O"], "cell": [[3.697, 0.0, 0.0], [0.0, 3.962, 0.0], [0.0, 0.0, 20.131664]], "positions": [[2.77275, 0.33677, 8.661814], [0.92425, 0.007528, 9.180178], [0.92425, 3.62523, 11.46985], [2.77275, 2.064598, 8.844766], [2.77275, 3.954472, 10.951486], [2.77275, 0.137878, 7.0], [0.92425, 1.897402, 11.286898], [0.92425, 3.824122, 13.131664]]}, "relaxed": {"symbols": ["Mo", "O", "Mo", "O", "O", "O", "O", "O"], "cell": [[3.667456, 0.0, 0.0], [0.0, 3.869042, 0.0], [0.0, 0.0, 20.28206]], "positions": [[2.750592, 0.274775, 8.664203], [0.916864, -0.008938, 9.208297], [0.916864, 3.594267, 11.617857], [2.750592, 2.016158, 8.907347], [2.750592, 3.877981, 11.073763], [2.750592, 0.137894, 7.0], [0.916864, 1.852884, 11.374713], [0.916864, 3.731148, 13.28206]]}}, "second": {"name": "InSe", "formula": "InSe", "structure_type": "like GaSe, with pairs of bonded cations", "edges_against_the_facing_vacuum_eV": {"r2SCAN": {"valence": -6.247, "conduction": -4.191}, "HSE06": {"valence": -6.51, "conduction": -4.098}, "HSE06_with_spin_orbit_shift": {"valence": -6.481, "conduction": -4.092}}, "edges_in_this_cell's_zone": ["0.26 Å⁻¹ from Γ", "Γ"], "gap_eV": 2.388, "least_direct_gap_eV": 2.426, "vacuum_rise_from_far_to_facing_side_eV": 0.0, "before_relaxing": {"symbols": ["Se", "In", "In", "Se"], "cell": [[4.0348, 0.0, 0.0], [-2.0174, 3.494239, 0.0], [0.0, 0.0, 19.238218]], "positions": [[0.0, 2.329493, 7.0], [0.0, 0.0, 8.199109], [0.0, 0.0, 11.039109], [0.0, 2.329493, 12.238218]]}, "relaxed": {"symbols": ["Se", "In", "In", "Se"], "cell": [[4.011502, 0.0, 0.0], [-2.005751, 3.474063, 0.0], [0.0, 0.0, 19.338105]], "positions": [[-0.0, 2.316042, 7.0], [-0.0, 0.0, 8.276036], [-0.0, 0.0, 11.062069], [-0.0, 2.316042, 12.338105]]}}, "alignment": "type II or III, which this method doesn't settle. In the free sheets the conduction edge of MoO₃ is 0.06 eV below the valence edge of InSe, and with the dipole it is 0.66 eV above", "barriers_from_first_into_second_eV": {"electron": 1.727, "hole": -2.376}, "stack": {"principal_strains": [[0.0021, -0.0109], [0.0113, -0.0021]], "spacing_A": 2.906, "rigid_binding_meV_per_A2": 9.59, "rise_of_second_sheet_by_the_dipole_eV": -0.72, "before_relaxing": {"symbols": ["Mo", "O", "Mo", "O", "O", "O", "O", "O", "Mo", "O", "Mo", "O", "O", "O", "O", "O", "Mo", "O", "Mo", "O", "O", "O", "O", "O", "Mo", "O", "Mo", "O", "O", "O", "O", "O", "Mo", "O", "Mo", "O", "O", "O", "O", "O", "Mo", "O", "Mo", "O", "O", "O", "O", "O", "Mo", "O", "Mo", "O", "O", "O", "O", "O", "Mo", "O", "Mo", "O", "O", "O", "O", "O", "Mo", "O", "Mo", "O", "O", "O", "O", "O", "Mo", "O", "Mo", "O", "O", "O", "O", "O", "Mo", "O", "Mo", "O", "O", "O", "O", "O", "Mo", "O", "Mo", "O", "O", "O", "O", "O", "Se", "In", "In", "Se", "Se", "In", "In", "Se", "Se", "In", "In", "Se", "Se", "In", "In", "Se", "Se", "In", "In", "Se", "Se", "In", "In", "Se", "Se", "In", "In", "Se", "Se", "In", "In", "Se", "Se", "In", "In", "Se", "Se", "In", "In", "Se", "Se", "In", "In", "Se", "Se", "In", "In", "Se"], "cell": [[12.103821, 0.0, 0.0], [4.216742, 13.943454, 0.0], [0.0, 0.0, 28.608165]], "positions": [[7.370892, 10.084582, 8.664203], [7.627898, 11.912718, 9.208297], [11.058041, 10.8306, 11.617857], [9.028636, 9.561608, 8.907347], [10.801036, 9.002463, 11.073763], [7.240585, 10.12569, 7.0], [9.400297, 11.353574, 11.374713], [11.188348, 10.789492, 13.28206], [11.054104, 8.922627, 8.664203], [11.31111, 10.750764, 9.208297], [14.741253, 9.668646, 11.617857], [12.711848, 8.399653, 8.907347], [2.380427, 7.840509, 11.073763], [10.923797, 8.963735, 7.0], [13.083509, 10.19162, 11.374713], [14.87156, 9.627537, 13.28206], [2.633495, 7.760672, 8.664203], [14.994322, 9.588809, 9.208297], [6.320644, 8.506691, 11.617857], [4.291239, 7.237699, 8.907347], [6.063639, 6.678554, 11.073763], [2.503188, 7.801781, 7.0], [4.6629, 9.029665, 11.374713], [6.450951, 8.465583, 13.28206], [6.316707, 6.598718, 8.664203], [6.573713, 8.426855, 9.208297], [10.003856, 7.344737, 11.617857], [7.974451, 6.075744, 8.907347], [9.746851, 5.5166, 11.073763], [6.1864, 6.639826, 7.0], [8.346112, 7.86771, 11.374713], [10.134163, 7.303628, 13.28206], [9.999918, 5.436763, 8.664203], [10.256925, 7.2649, 9.208297], [13.687068, 6.182782, 11.617857], [11.657663, 4.913789, 8.907347], [1.326241, 4.354645, 11.073763], [9.869612, 5.477872, 7.0], [12.029324, 6.705756, 11.374713], [13.817374, 6.141674, 13.28206], [1.579309, 4.274809, 8.664203], [13.940137, 6.102946, 9.208297], [5.266459, 5.020828, 11.617857], [3.237054, 3.751835, 8.907347], [5.009453, 3.19269, 11.073763], [1.449003, 4.315917, 7.0], [3.608714, 5.543801, 11.374713], [5.396765, 4.979719, 13.28206], [5.262521, 3.112854, 8.664203], [5.519528, 4.940991, 9.208297], [8.949671, 3.858873, 11.617857], [6.920266, 2.58988, 8.907347], [8.692665, 2.030736, 11.073763], [5.132215, 3.153963, 7.0], [7.291926, 4.381847, 11.374713], [9.079977, 3.817765, 13.28206], [8.945733, 1.9509, 8.664203], [9.202739, 3.779037, 9.208297], [12.632882, 2.696918, 11.617857], [10.603477, 1.427926, 8.907347], [0.272056, 0.868781, 11.073763], [8.815426, 1.992008, 7.0], [10.975138, 3.219892, 11.374713], [12.763189, 2.65581, 13.28206], [0.525124, 0.788945, 8.664203], [12.885951, 2.617082, 9.208297], [4.212273, 1.534964, 11.617857], [2.182868, 0.265971, 8.907347], [8.172009, 13.650281, 11.073763], [0.394817, 0.830053, 7.0], [2.554529, 2.057938, 11.374713], [4.34258, 1.493856, 13.28206], [8.425077, 13.570445, 8.664203], [4.465342, 1.455127, 9.208297], [7.895485, 0.373009, 11.617857], [10.082822, 13.047471, 8.907347], [11.855221, 12.488327, 11.073763], [8.294771, 13.611553, 7.0], [6.237741, 0.895983, 11.374713], [8.025792, 0.331901, 13.28206], [12.108289, 12.408491, 8.664203], [8.148554, 0.293173, 9.208297], [15.795439, 13.154509, 11.617857], [13.766034, 11.885517, 8.907347], [3.434612, 11.326372, 11.073763], [11.977983, 12.449599, 7.0], [14.137694, 13.677483, 11.374713], [15.925745, 13.113401, 13.28206], [3.68768, 11.246536, 8.664203], [16.048508, 13.074673, 9.208297], [7.37483, 11.992555, 11.617857], [5.345424, 10.723562, 8.907347], [7.117824, 10.164418, 11.073763], [3.557374, 11.287644, 7.0], [5.717085, 12.515529, 11.374713], [7.505136, 11.951447, 13.28206], [8.500637, 9.465636, 21.608165], [6.498511, 10.627591, 20.332129], [6.498511, 10.627591, 17.546096], [8.500637, 9.465636, 16.27006], [12.535244, 9.465636, 21.608165], [10.533118, 10.627591, 20.332129], [10.533118, 10.627591, 17.546096], [12.535244, 9.465636, 16.27006], [4.46603, 9.465636, 21.608165], [14.567725, 10.627591, 20.332129], [14.567725, 10.627591, 17.546096], [4.46603, 9.465636, 16.27006], [6.4378, 5.979773, 21.608165], [4.435674, 7.141727, 20.332129], [4.435674, 7.141727, 17.546096], [6.4378, 5.979773, 16.27006], [10.472407, 5.979773, 21.608165], [8.470281, 7.141727, 20.332129], [8.470281, 7.141727, 17.546096], [10.472407, 5.979773, 16.27006], [2.403193, 5.979773, 21.608165], [12.504888, 7.141727, 20.332129], [12.504888, 7.141727, 17.546096], [2.403193, 5.979773, 16.27006], [4.374963, 2.493909, 21.608165], [2.372837, 3.655864, 20.332129], [2.372837, 3.655864, 17.546096], [4.374963, 2.493909, 16.27006], [8.40957, 2.493909, 21.608165], [6.407444, 3.655864, 20.332129], [6.407444, 3.655864, 17.546096], [8.40957, 2.493909, 16.27006], [12.444177, 2.493909, 21.608165], [10.442051, 3.655864, 20.332129], [10.442051, 3.655864, 17.546096], [12.444177, 2.493909, 16.27006], [6.528867, 12.9515, 21.608165], [0.31, 0.17, 20.332129], [0.31, 0.17, 17.546096], [6.528867, 12.9515, 16.27006], [10.563474, 12.9515, 21.608165], [4.344607, 0.17, 20.332129], [4.344607, 0.17, 17.546096], [10.563474, 12.9515, 16.27006], [14.598081, 12.9515, 21.608165], [8.379214, 0.17, 20.332129], [8.379214, 0.17, 17.546096], [14.598081, 12.9515, 16.27006]]}, "relaxed": {"symbols": ["Mo", "O", "Mo", "O", "O", "O", "O", "O", "Mo", "O", "Mo", "O", "O", "O", "O", "O", "Mo", "O", "Mo", "O", "O", "O", "O", "O", "Mo", "O", "Mo", "O", "O", "O", "O", "O", "Mo", "O", "Mo", "O", "O", "O", "O", "O", "Mo", "O", "Mo", "O", "O", "O", "O", "O", "Mo", "O", "Mo", "O", "O", "O", "O", "O", "Mo", "O", "Mo", "O", "O", "O", "O", "O", "Mo", "O", "Mo", "O", "O", "O", "O", "O", "Mo", "O", "Mo", "O", "O", "O", "O", "O", "Mo", "O", "Mo", "O", "O", "O", "O", "O", "Mo", "O", "Mo", "O", "O", "O", "O", "O", "Se", "In", "In", "Se", "Se", "In", "In", "Se", "Se", "In", "In", "Se", "Se", "In", "In", "Se", "Se", "In", "In", "Se", "Se", "In", "In", "Se", "Se", "In", "In", "Se", "Se", "In", "In", "Se", "Se", "In", "In", "Se", "Se", "In", "In", "Se", "Se", "In", "In", "Se", "Se", "In", "In", "Se"], "cell": [[12.103821, 0.0, 0.0], [4.216742, 13.943454, 0.0], [0.0, 0.0, 28.626046]], "positions": [[7.374191, 10.085524, 8.707644], [7.634852, 11.915558, 9.251092], [11.090669, 10.843987, 11.680223], [9.035956, 9.574699, 8.943911], [10.8165, 9.025137, 11.096336], [7.226312, 10.111063, 7.04878], [9.427986, 11.359813, 11.414161], [11.18728, 10.797198, 13.347383], [11.065782, 8.949831, 8.694161], [11.325012, 10.774881, 9.2523], [14.764351, 9.677413, 11.695011], [12.723466, 8.422574, 8.929014], [2.392243, 7.858807, 11.110912], [10.925207, 8.998359, 7.035103], [13.099931, 10.201212, 11.444192], [14.859348, 9.625082, 13.361473], [2.64929, 7.793086, 8.69297], [14.999901, 9.612629, 9.274436], [6.343319, 8.500364, 11.705343], [4.3011, 7.260709, 8.952481], [6.066508, 6.682493, 11.154511], [2.535576, 7.856551, 7.032522], [4.678863, 9.0366, 11.48091], [6.485122, 8.462887, 13.369684], [6.323299, 6.60916, 8.717739], [6.574897, 8.4326, 9.283962], [10.033817, 7.370168, 11.668573], [7.979085, 6.08858, 8.971081], [9.760101, 5.542493, 11.117252], [6.198826, 6.650435, 7.057466], [8.361762, 7.878046, 11.451028], [10.193717, 7.366496, 13.331052], [10.005636, 5.457222, 8.705832], [10.262271, 7.285793, 9.247032], [13.69964, 6.195095, 11.639531], [11.665373, 4.932182, 8.924216], [1.342808, 4.376391, 11.057197], [9.843232, 5.48818, 7.048344], [12.039388, 6.720533, 11.386759], [13.78792, 6.139087, 13.30448], [1.592651, 4.296837, 8.675878], [13.950609, 6.126402, 9.224713], [5.273568, 5.006665, 11.689902], [3.248342, 3.768501, 8.915251], [5.024885, 3.193454, 11.112309], [1.449619, 4.336292, 7.016474], [3.618191, 5.547968, 11.433084], [5.359129, 4.920203, 13.355684], [5.279511, 3.126677, 8.702903], [5.52065, 4.953397, 9.274865], [8.981973, 3.88466, 11.698053], [6.934897, 2.610609, 8.968539], [8.713095, 2.053124, 11.158244], [5.17012, 3.176083, 7.04156], [7.310034, 4.393105, 11.483234], [9.148406, 3.884124, 13.360433], [8.959793, 1.973608, 8.724743], [9.211989, 3.796687, 9.28582], [12.671713, 2.71595, 11.637656], [10.615258, 1.443771, 8.963837], [0.293939, 0.888404, 11.102433], [8.822697, 2.015163, 7.065436], [11.001924, 3.237548, 11.446478], [12.863775, 2.70549, 13.295148], [0.534932, 0.800711, 8.699009], [12.895984, 2.631717, 9.236048], [4.236036, 1.516782, 11.653383], [2.194104, 0.2778, 8.925682], [8.193445, 13.648224, 11.081303], [0.375219, 0.824879, 7.041058], [2.585141, 2.063612, 11.392021], [4.329373, 1.421523, 13.317937], [8.438337, 13.574105, 8.692384], [4.478728, 1.46286, 9.241997], [7.93199, 0.386246, 11.710412], [10.098232, 13.062466, 8.940524], [11.879209, 12.507166, 11.137687], [8.304711, 13.608263, 7.032181], [6.267457, 0.901883, 11.456018], [8.045613, 0.340411, 13.377103], [12.128414, 12.438512, 8.712889], [8.159775, 0.315854, 9.289979], [15.842971, 13.170015, 11.692288], [13.782995, 11.910959, 8.968003], [3.450143, 11.343207, 11.153186], [12.012664, 12.496165, 7.052457], [14.171149, 13.692043, 11.491995], [16.024767, 13.159185, 13.352617], [3.699622, 11.267773, 8.715449], [16.05965, 13.088191, 9.283635], [7.415016, 11.982049, 11.669018], [5.353728, 10.736263, 8.961875], [7.127962, 10.165626, 11.124488], [3.567887, 11.314446, 7.055939], [5.752862, 12.523164, 11.449186], [7.575233, 11.936641, 13.331133], [8.487326, 9.454645, 21.525462], [6.478432, 10.601554, 20.245235], [6.488546, 10.603307, 17.452577], [8.488154, 9.439087, 16.168921], [12.497768, 9.453559, 21.528843], [10.496142, 10.603161, 20.227282], [10.500308, 10.602841, 17.430253], [12.516585, 9.409864, 16.198034], [4.452056, 9.468096, 21.532738], [14.525637, 10.589972, 20.256098], [14.526757, 10.576854, 17.466003], [4.458361, 9.43684, 16.222714], [6.439921, 5.967235, 21.567128], [4.43227, 7.130312, 20.30481], [4.453321, 7.135028, 17.520869], [6.44443, 5.96612, 16.243871], [10.441145, 5.963793, 21.565271], [8.445898, 7.129233, 20.26958], [8.462059, 7.138551, 17.479327], [10.462694, 5.921386, 16.251987], [2.386655, 5.978103, 21.545716], [12.456627, 7.121208, 20.292024], [12.46247, 7.115818, 17.505051], [2.412402, 5.944645, 16.338212], [4.364622, 2.451775, 21.560631], [2.336344, 3.622768, 20.351696], [2.33432, 3.621527, 17.571568], [4.3419, 2.50443, 16.294519], [8.362715, 2.442959, 21.584791], [6.381157, 3.639864, 20.307653], [6.382238, 3.653194, 17.522937], [8.362657, 2.463803, 16.246299], [12.395265, 2.451087, 21.554862], [10.367116, 3.628168, 20.328467], [10.351842, 3.62727, 17.545979], [12.393081, 2.464042, 16.360388], [6.506547, 12.91632, 21.533819], [0.250982, 0.114135, 20.305767], [0.23425, 0.101172, 17.522659], [6.472508, 12.952328, 16.232954], [10.52298, 12.905609, 21.536647], [4.308595, 0.135744, 20.268232], [4.300219, 0.141526, 17.477751], [10.511096, 12.935507, 16.181402], [14.537993, 12.90566, 21.54183], [8.315444, 0.137441, 20.274748], [8.296784, 0.134344, 17.485706], [14.531331, 12.917537, 16.239958]]}}, "notes_on_the_results": {"warnings": ["Whatever its alignment is said to be, the junction has next to no gap, by HSE06's or r²SCAN's edges or at the k-points of the strained stack. Electrons can then cross between the sheets, which the stack's coarse k-mesh counts badly, so the dipole, the barriers and the type of alignment are unreliable.", "MoO₃ isn't polar when free, but distorts in the stack. By our DFT code's single point on that sheet alone, the vacuum level then rises by 0.04 eV across it (1% of the smaller gap), from the first sheet's side to the second's. The dipole and the barriers leave that step out."]}, "run_times": ["relaxation in r²SCAN+rVV10, in our DFT code (144 atoms): 354 s on 16 vCPUs (Intel Xeon).", "single point in r²SCAN+rVV10, in our DFT code, 3 runs (48 to 144 atoms): 36 to 163 s each on 16 vCPUs (AMD EPYC, Intel Xeon)."]}